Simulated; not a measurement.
{"formula": "Sr4CuZnW2O12", "space_group": "P4/m", "property": "relaxed structure and formation energy", "method": {"name": "r²SCAN+U (U = 3 eV on Cu and 3 eV on W)", "program": "dft", "known_error": "On oxides, oxysalts and halides of mono- and divalent Cu in our tests, each left out of the fit of its elements' energies, it missed measured formation enthalpies by 0.02 eV per atom on average. Its competing phases and elements may have used one too. Put on one zero, their energies agreed within 0.13 meV per atom in nine of ten, but about one magnetic run in fifty ended in another state."}, "notes": ["A learned potential took the relaxation's first steps, and DFT finished it. No distortion of lower symmetry was looked for, except any that an order of spins or orbitals brings, so the crystal may be unstable against one.", "The values with spin–orbit coupling rest on a further run, with no atom moved and the spins started along c. All the others leave it out.", "The hull is built from a list of measured and predicted phases of these elements, in the same method. Most of those were relaxed by a learned potential and then loosely by DFT, which in a few left the potential's cell as it was.", "The energies of the metals with a U, and of O₂, F₂ and Cl₂, each have a shift that is fitted to measured formation enthalpies.", "A label such as W1 counts that element's sites, in the structure's order.", "Our list of phases has no other structure of this formula, so none was compared.", "The relaxed crystal is itself among the listed phases, one from the Materials Project.", "The formation energy isn't corrected for spin–orbit coupling.", "In our tests on ten oxides and oxychlorides of divalent Cu, the gap in r²SCAN with a U missed measured ones by 0.4 eV on average, and was from 1.0 too narrow to 0.4 too wide.", "r²SCAN+U can choose the wrong magnetic order, or give one to a crystal that really has none."], "caution": "Some of these results are doubtful; see the notes after them.", "structure": {"cell": {"a": 5.484, "c": 8.277}, "sites": [["Sr", "4i", 0, 0.5, 0.2507], ["Cu", "1a", 0, 0, 0], ["Zn", "1d", 0.5, 0.5, 0.5], ["W", "1b", 0, 0, 0.5], ["W", "1c", 0.5, 0.5, 0], ["O", "2g", 0, 0, 0.2691], ["O", "2h", 0.5, 0.5, 0.2328], ["O", "4j", 0.2162, 0.2958, 0], ["O", "4k", 0.1938, 0.7092, 0.5]], "relaxed_in": "r²SCAN+U (U = 3 eV on Cu and 3 eV on W)", "before_relaxation": {"source": "a calculated one from the Materials Project", "space_group": "P4/m", "cell": {"a": 5.637, "c": 8.227}, "sites": [["Sr", "4i", 0, 0.5, 0.25], ["Cu", "1a", 0, 0, 0], ["Zn", "1d", 0.5, 0.5, 0.5], ["W", "1b", 0, 0, 0.5], ["W", "1c", 0.5, 0.5, 0], ["O", "2g", 0, 0, 0.2626], ["O", "2h", 0.5, 0.5, 0.2376], ["O", "4j", 0.2182, 0.297, 0], ["O", "4k", 0.2008, 0.7176, 0.5]]}}, "values": {"formation_energy_eV_per_atom": -2.596, "energy_above_hull_meV_per_atom": 11, "band_gap_eV": 1.72, "density_g_per_cm3": 6.93, "volume_Å3_per_atom": 12.45, "magnetic_order": "antiferromagnetic", "kind_of_order_is_decided_in_this_method": true, "net_moment_μB_per_formula_unit": 0.0, "band_gap_with_spin_orbit_eV": 1.7, "dimensions_of_bonding": 3, "is_polar": false, "nearest_neighbours_Å": {"W–O": 1.91, "Cu–O": 2.01, "Zn–O": 2.03, "Sr–O": 2.59}, "neighbours": {"Sr": "12 O at 2.59 to 3.10 Å [distorted SrO₁₂ cuboctahedron]", "Cu": "6 O (4 at 2.01 and 2 at 2.23 Å) [CuO₆ octahedron, uneven bonds]", "Zn": "6 O (4 at 2.03 and 2 at 2.21 Å) [ZnO₆ octahedron]", "W1 and W2": "6 O at 1.91 to 1.93 Å [WO₆ octahedron]", "O1": "1 W at 1.91 Å, 1 Cu at 2.23 Å (W–O–Cu 180°) and 4 Sr at 2.75 Å", "O2": "1 W at 1.93 Å, 1 Zn at 2.21 Å (W–O–Zn 180°) and 4 Sr at 2.75 Å", "O3": "1 W at 1.92 Å, 1 Cu at 2.01 Å (W–O–Cu 162°) and 4 Sr (2 at 2.64 and 2 at 3.06 Å)", "O4": "1 W at 1.92 Å, 1 Zn at 2.03 Å (W–O–Zn 158°) and 4 Sr (2 at 2.59 and 2 at 3.10 Å)"}, "shortest_distances_of_other_pairs_Å": {"Sr–Zn": 3.43, "Sr–W": 3.43, "Sr–Cu": 3.44, "Sr–Sr": 3.88, "Cu–W": 3.88, "Zn–W": 3.88}, "lowest_mixture_of_other_formulas": [{"formula": "Sr2ZnWO6", "space_group": "P2_1/c", "share_of_atoms": 0.5, "formation_energy_eV_per_atom": -2.702, "structure_is_from": "the Materials Project"}, {"formula": "Sr7W4O19", "space_group": "C2/m", "share_of_atoms": 0.3, "formation_energy_eV_per_atom": -2.918, "structure_is_from": "the Materials Project"}, {"formula": "CuO", "space_group": "C2/c", "share_of_atoms": 0.1, "formation_energy_eV_per_atom": -0.813, "structure_is_from": "the Materials Project"}, {"formula": "Sr3WO6", "space_group": "Cc", "share_of_atoms": 0.1, "formation_energy_eV_per_atom": -2.989, "structure_is_from": "the Materials Project"}], "energy_above_that_mixture_meV_per_atom": 11}, "notes_on_the_results": {"notes": ["The formation energy is relative to fcc Sr (ferromagnetic in r²SCAN, unlike the real metal; the moments lower it by about 8 meV per atom), Cu's fitted energy, hcp Zn, W's fitted energy and O₂'s fitted energy.", "Occupations of the d shells' natural orbitals, out of 1 for each spin, with U = 3 eV on Cu and 3 eV on W: Cu, majority 1.00 × 3, 0.99 × 2 and minority 1.00 × 3, 0.99, 0.28; W1, 0.40 × 2, 0.35 × 3 in both spins; W2, 0.40, 0.39, 0.35 × 3 in both spins.", "The electrons with a U may settle in several states, and this is the lowest that a search found in this cell.", "Whether the band gap is direct is left open, since the calculated cell, of 40 atoms, is nearly 4 copies of a smaller one, whose bands it folds together."]}, "run_times": {"relaxation_and_ground_state": ["r²SCAN+U single point, 8 runs: from 8 s (20 atoms, 36 k-points, light settings) to 29 s (40 atoms, 18 k-points, spin-polarised, light settings) on 4 vCPUs (AMD EPYC), summing to 2.2 min.", "r²SCAN+U single point, 9 runs (spin-polarised): from 11 s (40 atoms, 3×3×3 k-mesh, light settings) to 87 s (40 atoms, 128 k-points) on 16 vCPUs (AMD EPYC), summing to 3.6 min.", "r²SCAN+U search for the lowest filling of the orbitals, 2 runs (spin-polarised, light settings): 37 s (40 atoms, 6 k-points) and 78 s (20 atoms, 18 k-points) on 4 vCPUs (AMD EPYC).", "r²SCAN+U relaxation (20 atoms, 72 k-points, spin-polarised, 6 steps): 27 s on 16 vCPUs (AMD EPYC).", "r²SCAN+U single point with band energies, 4 runs (40 atoms, spin-polarised): from 15 s (12 k-points, bands at 13 k-points) to 96 s (128 k-points, bands at 66 k-points) on 16 vCPUs (AMD EPYC), summing to 4.6 min.", "r²SCAN+U+SOC single point with band energies (40 atoms, 12 k-points, bands at 13 k-points): 5.2 min on 16 vCPUs (AMD EPYC).", "Together these used 4.0 vCPU-hours."]}}